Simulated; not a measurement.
{"formula": "Cd2ZrF8·6H2O", "space_group": "C2/c", "property": "refractive index and optical absorption", "method": {"name": "r²SCAN+rVV10 by independent particles, moved to HSE06's gap, without excitons, local fields, phonons or spin–orbit coupling", "program": "dft", "known_error": "In our tests on 54 crystals with direct gaps over 1.2 eV, it missed the refractive index measured below the gap by 3% on average, while Abbe numbers were about a quarter too high, and absorption near the edge was often only half the measured."}, "notes": ["Local fields would lower the index and the absorption most for light polarised perpendicular to its layers. In our tests on four layered semiconductors, that index less the one within the layers was 0.2 to 0.6 too high, so a large birefringence may be half the real one, and a small one many times too small or of the wrong sign.", "The onsets share the error of HSE06's gap. In our tests on 19 crystals other than halides to which it gave over 6 eV, HSE06 missed the measured gap, mostly an edge of absorption, by 0.65 eV on average, and was usually too narrow.", "The remaining notes are on the crystal's structure and ground state.", "The gap in r²SCAN+rVV10 is typically 20 to 30% too narrow, by our tests."], "values": {"refractive_index_at_long_wavelengths": 1.51, "electronic_permittivity": 2.29, "refractive_index_at_589_nm": 1.52, "refractive_index_at_589_nm_by_polarisation": {"at 19° from c": 1.52, "along b": 1.52, "at 41° from a": 1.53}, "birefringence_at_long_wavelengths": 0.011, "birefringence_at_589_nm": 0.011, "abbe_number": 81, "onset_of_direct_absorption_at_1_per_μm_eV": 6.99, "onset_above_band_gap_eV": 0.29, "onset_of_direct_absorption_at_10_per_μm_eV": 8.29, "direct_absorption_at_589_nm_per_μm": 0, "efficiency_of_an_ideal_solar_cell_0.5_μm_thick_by_direct_absorption_percent": 0.0}, "structure": {"cell": {"a": 11.388, "b": 8.15, "c": 12.602, "beta": 111.48}, "sites": [["Cd", "8f", 0.1767, 0.1189, 0.213], ["Zr", "4e", 0, 0.7644, 0.25], ["O", "8f", 0.0316, 0.3094, 0.1004], ["O", "8f", 0.1886, 0.2278, 0.3759], ["O", "8f", 0.2019, 0.0232, 0.0545], ["H", "8f", 0.0468, 0.3178, 0.0285], ["H", "8f", 0.0556, 0.4157, 0.1398], ["H", "8f", 0.1098, 0.2459, 0.3894], ["H", "8f", 0.1325, 0.0307, 0.98], ["H", "8f", 0.2253, 0.4169, 0.9507], ["H", "8f", 0.2366, 0.33, 0.4015], ["F", "8f", 0.0092, 0.0311, 0.8567], ["F", "8f", 0.0905, 0.3191, 0.9182], ["F", "8f", 0.1096, 0.4318, 0.7275], ["F", "8f", 0.1876, 0.1479, 0.7868]], "relaxed_in": "r²SCAN+rVV10", "starting_structure": "a calculated one from the Materials Project"}, "ground_state": {"method": "r²SCAN+rVV10", "program": "dft", "energy_above_hull_meV_per_atom": 0, "magnetic_order": "none"}, "notes_on_the_results": {"notes": ["Every transition is moved up by 1.42 eV, which makes the least direct gap 6.75 eV, as in HSE06. The band gap in HSE06 is 6.70 eV, and without phonons nothing is absorbed between the two.", "The transition across r²SCAN+rVV10's least direct gap, at Γ, is weak: its Kane energy 2|p|²/m is 0.18 eV, as a mean over polarisations. The first transition at that point whose mean Kane energy is 1 eV or more lies 1.36 eV higher.", "Some polarisation reaches 1 per μm at 6.87 eV, and at 7.34 eV all of them do, a spread of 0.47 eV. The first polarisation lies at 37° from c and the last along a, 75° apart.", "Up to 14 eV, the mean ε₂, smoothed by 0.1 eV, has peaks of 1.5 at 9.6 eV, 2.4 at 11.2 eV and 2.5 at 12.4 eV."]}, "run_times": {"this_property": ["HSE06 single point with band energies (58 atoms, 15 k-points, bands at 5 k-points): 43 s on 16 vCPUs (AMD EPYC).", "r²SCAN+rVV10 single point with independent-particle optics (58 atoms, 36 k-points, 301 bands, k·p interpolation between the k-points): 62 s on 16 vCPUs (AMD EPYC).", "r²SCAN+rVV10 single point with independent-particle optics (58 atoms, 36 k-points, 1 k-point for the optics, 102 empty bands): 35 s on 16 vCPUs (AMD EPYC).", "Together these used 37 vCPU-minutes."]}}